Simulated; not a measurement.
{"formula": "ZrFeZn4", "space_group": "F-43m", "property": "magnetic ordering temperature, exchange couplings and magnons", "method": {"name": "r²SCAN linear response, with a classical Monte Carlo", "program": "The DFT code and UppASD 6.0.2"}, "notes": ["The spins are turned slightly, with all the electrons free to relax, and the energy is mapped on E = −Σ J e·e over pairs of unit vectors, so a positive J favours parallel spins.", "The model leaves out anisotropy, which can hold a collinear order against a small gain.", "The Curie–Weiss temperature is much rougher than an ordering temperature, and can have the wrong sign where couplings compete.", "A coupling's neighbours are the number of such pairs that an atom of its first site has, on average.", "The remaining notes are on the crystal's structure and ground state.", "r²SCAN puts the magnetic metals Cr, Fe and Co too low in energy beside many of their compounds, so one that has been made can seem unstable, most of all where that element is among its competing phases.", "r²SCAN can give a metal moments that are too large, or that the real one lacks, and can choose the wrong order."], "caution": "Some of these results are doubtful; see the notes after them.", "structure": {"cell": {"a": 7.068}, "sites": [["Zr", "4a", 0, 0, 0], ["Fe", "4c", 0.25, 0.25, 0.25], ["Zn", "16e", 0.6245, 0.6245, 0.6245]], "relaxed_in": "r²SCAN", "starting_structure": "a calculated one from the Alexandria database"}, "values": {"neel_temperature_K": null, "mean_field_temperature_K": null, "curie_weiss_temperature_K": -468, "model_keeps_the_order": false, "magnon_bandwidth_meV": null, "mean_spins_by_hirshfeld_partitioning_μB": {"Fe": 2.47}, "chief_couplings": [{"pair": "Fe–Fe", "distance_Å": 5.0, "neighbours": 6, "spins": "parallel", "J_meV": -6.2}, {"pair": "Fe–Fe", "distance_Å": 5.0, "neighbours": 6, "spins": "opposed", "J_meV": 3.87}, {"pair": "Fe–Fe", "distance_Å": 7.07, "neighbours": 6, "spins": "opposed", "J_meV": -5.95}, {"pair": "Fe–Fe", "distance_Å": 8.66, "neighbours": 12, "spins": "opposed", "J_meV": -3.36}, {"pair": "Fe–Fe", "distance_Å": 8.66, "neighbours": 12, "spins": "parallel", "J_meV": -1.19}, {"pair": "Fe–Fe", "distance_Å": 10.0, "neighbours": 6, "spins": "parallel", "J_meV": -2.03}, {"pair": "Fe–Fe", "distance_Å": 10.0, "neighbours": 6, "spins": "parallel", "J_meV": -0.77}, {"pair": "Fe–Fe", "distance_Å": 11.18, "neighbours": 12, "spins": "opposed", "J_meV": -0.73}, {"pair": "Fe–Fe", "distance_Å": 11.18, "neighbours": 12, "spins": "parallel", "J_meV": -0.06}, {"pair": "Fe–Fe", "distance_Å": 13.22, "neighbours": 12, "spins": "parallel", "J_meV": 0.37}, {"pair": "Fe–Fe", "distance_Å": 13.22, "neighbours": 12, "spins": "parallel", "J_meV": -0.1}, {"pair": "Fe–Fe", "distance_Å": 13.22, "neighbours": 24, "spins": "opposed", "J_meV": 0.06}, {"pair": "Fe–Fe", "distance_Å": 14.14, "neighbours": 6, "spins": "parallel", "J_meV": -0.48}]}, "ground_state": {"method": "r²SCAN", "program": "dft", "energy_above_hull_meV_per_atom": 114, "magnetic_order": "antiferromagnetic"}, "notes_on_the_results": {"notes": ["In this calculation it is a metal. The moment on Zr (0.29 μB) counts as induced, and not as a spin. Induced moments are by Hirshfeld's partitioning. The spins of Fe are given the atoms' own moments, by Hirshfeld's partitioning, since the DFT code's figure for the moment that turns with each is much smaller, or of the other sign. The magnons depend on that choice, and are rough.", "All of one atom's couplings add up to: Fe −11.7 meV. In such a sum each counts as positive where it favours this order. The model fades them out between 12 and 24 Å, and each sum is of the faded ones, though the chief couplings are given whole. Couplings that aren't listed change these sums markedly. Pairs that the crystal's symmetry relates have different couplings in this order, which no Heisenberg model on a rigid lattice would give. One cause may be that the order strains the cell, so that the pairs' lengths differ from those listed by up to 0.05 Å. The couplings are therefore averaged, and then add up to: Fe +16.2 meV. In the model, parallel spins lie 69 meV per spin above this order, with the structure held.", "Cooled in UppASD, the model ends in a spiral or canted state, 6.2 meV per spin below this order. That gain is 43.4% of the cooled state's energy. In that state the Fe–Fe pairs at 7.07 Å that are opposed in this order have a mean cosine of −0.62, and the Fe–Fe pairs at 8.66 Å that are parallel in this order have a mean cosine of +0.39. That is for the averaged couplings. With those that were calculated, a small turn lowers this order's energy markedly, so a canted state or another order may lie lower.", "In a classical Monte Carlo (UppASD) the cooled state orders at 66 K, against 109 K in mean field. Since that state isn't the collinear order that was calculated, neither of its temperatures is given as a value. Couplings from small turns may not hold so far from the calculated order, so they suggest only that turning some spins would lower it.", "The response is on a k-mesh of 500 points, with a smearing of 0.1 eV.", "A metal's distant couplings converge slowly. In our test on 142 metals of up to 16 atoms, by the force theorem, a k-mesh 1.5 times as fine, with the couplings faded out by 36 Å, changed the mean-field temperature by a median 1%. It changed those stiffnesses and magnon speeds that we would give as values by a median 3%, and one in ten by over 14%, and it reversed the order's stability against small turns in 9 of the metals.", "The remaining notes are on the crystal's structure and ground state.", "In its magnetic order, a distortion strains the crystal by up to 0.5%, which is averaged out in the structure that is given."]}, "run_times": {"this_property": ["r²SCAN single point (12 atoms, 108 k-points, spin-polarised, light settings): 13 s on 4 vCPUs (Intel Xeon).", "r²SCAN single point with exchange couplings (12 atoms, 500 k-points, spin-polarised): 14 min on 16 vCPUs (Intel Xeon).", "UppASD, classical Heisenberg Monte Carlo temperature scan with the model's ground state (2 spins and 662 couplings per cell, supercells of some thousands of spins): 12 min on 2 vCPUs (AMD EPYC).", "Together these used 4.2 vCPU-hours."]}}